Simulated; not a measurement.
{"material": "A stack of α-In₂Se₃-type Ga₂Se₃ (fourfold side up), α-In₂Se₃-type Ga₂Se₃ (fourfold side up) and α-In₂Se₃-type Ga₂Se₃ (fourfold side down), from the bottom, stacked as AcBbA BaCcB CaAbC", "series": ["3 layers of α-In₂Se₃-type Ga₂Se₃: the stacking changes"], "method": "Plane-wave PAW DFT in VASP, with static nuclei and a dipole correction, for a free-standing stack. It's relaxed in r²SCAN+rVV10 at 480 eV and 12×12 k-points, and again in each of rev-vdW-DF2, optB86b-vdW and LDA, on that method's own lattice. The lattice is the lone layer's. HSE06-D3(BJ) gives single points on the r²SCAN+rVV10 structures, at 350 eV and 6×6 k-points. Levels are generalised Kohn–Sham ones, on the mesh and the lines of symmetry, or for HSE06 on its mesh and at the main method's edges and valleys. Spin–orbit coupling is left out unless it's named, and starts with spin were tried in r²SCAN+rVV10. Each layer's type of structure is assumed, and it may never have been made in that form. The stacking is chosen, and keeps its threefold symmetry. It needn't be the lowest. Where a gap is closed, or so small that the smearing lets charge cross it, those k-points are too few. So unless a doubt says otherwise, the levels there, and any step and moved electrons, are from single points with 30×30 k-points and a smearing of 0.01 eV. So is the binding energy, while the structures keep the usual settings. The FFT grids are set by hand, so that compared runs share them, and VASP warns wherever one is under its accurate size.", "definitions": "A stacking's letters are its planes' sites from the bottom, with capitals for the anions and a space between layers. Two layers are parallel if the sites run the same way from the first plane of each to its second. The binding energy is against the layers alone on the same lattice, per area of one interface, and a spacing is between the facing planes of atoms. The potential's step is the electrostatic potential in the vacuum above less that below, and so is positive where the dipole points up. An electron's vacuum level is that much higher below than above. The polarisation is the dipole per area, which is ε₀ times the step. The moved electrons are those that cross the middle of a gap as the layers are put together.", "known_errors": ["Against measurements, r²SCAN+rVV10's mean absolute error, as a share of their mean, is 16% for the steps of BN's and four dichalcogenides' parallel stacks of 2 to 6 layers (chiefly Wang et al., arXiv:2108.07659, and Cao et al., arXiv:2407.20303; 14 values, mostly too low; 18% in changes between like cases, with 13 of 16 the right way; mark met); 0.3% for hexagonal layers' lattice constants, against their bulk crystals' (11 values, mostly too high; 2.2% in changes between like cases, with 53 of 53 the right way; mark met); 1.6% for the distances between layers' middles, against their bulk crystals' (13 values, mostly too high; 3.4% in changes between like cases, with 67 of 67 the right way; mark met). The marks are our own, and were set beforehand.", "r²SCAN+rVV10's steps are 10% off measured ones in bilayers and 20% in thicker stacks, for BN and dichalcogenides. It puts MoS₂'s above those of WS₂, MoSe₂ and WSe₂, where the one study of all four puts it lowest.", "The LDA has no long-range dispersion. Its binding energies in an early sample of bilayers differ from r²SCAN+rVV10's by 34% (144 cases, mostly below, and 50% at worst).", "Band edges and gaps weren't checked against measurements. These methods' gaps, HSE06's included, are usually under a free layer's quasiparticle gap."], "doubts": ["Some of these results are doubtful; see the notes after them."], "layers": [{"layer": "α-In₂Se₃-type Ga₂Se₃ (fourfold side up)", "structure": "of α-In₂Se₃'s type", "r²SCAN+rVV10": {"own_lattice_constant_A": 3.776, "strain_percent": 0.0, "size_of_its_own_step_V": 1.285}}, {"layer": "α-In₂Se₃-type Ga₂Se₃ (fourfold side down)", "structure": "of α-In₂Se₃'s type", "r²SCAN+rVV10": {"own_lattice_constant_A": 3.776, "strain_percent": 0.0, "size_of_its_own_step_V": 1.285}}], "each_layer_against_the_one_below": ["parallel", "antiparallel"], "lattice_constant_A": {"r²SCAN+rVV10": 3.776, "rev-vdW-DF2": 3.808, "optB86b-vdW": 3.8, "LDA": 3.736}, "binding_energy_meV_per_A2": {"r²SCAN+rVV10": 15.83, "LDA": 9.36}, "spacings_from_the_bottom_A": {"r²SCAN+rVV10": [3.291, 3.296], "rev-vdW-DF2": [3.212, 3.211], "optB86b-vdW": [3.21, 3.21], "LDA": [3.09, 3.099]}, "potential's_step_mV": {"r²SCAN+rVV10": 1203.5, "rev-vdW-DF2": 772.2, "optB86b-vdW": 820.8, "LDA": 844.9, "HSE06-D3(BJ)": 1279.5}, "methods_agree_on_its_sign": "yes", "polarisation_pC_per_m": {"r²SCAN+rVV10": 10.656, "rev-vdW-DF2": 6.837, "optB86b-vdW": 7.268, "LDA": 7.481, "HSE06-D3(BJ)": 11.329}, "rise_of_the_mean_potential_at_the_atoms_from_each_layer_to_the_next_mV": {"r²SCAN+rVV10": [1224.5, -21.8], "rev-vdW-DF2": [877.4, -100.1], "rev-vdW-DF2 with spin–orbit coupling": [876.2, -96.9], "optB86b-vdW": [914.5, -89.9], "LDA": [934.2, -83.6], "HSE06": [1295.5, -17.4]}, "electrons_moved_up_across_each_gap_1e12_per_cm2": {"r²SCAN+rVV10": [1.87, 0.66]}, "note_on_the_edges": "In rev-vdW-DF2 with spin–orbit coupling the filled and empty bands cross or nearly touch, so there is little or no gap.", "gap_eV": {"r²SCAN+rVV10": 0.065, "rev-vdW-DF2": -0.107, "optB86b-vdW": -0.103, "LDA": -0.067, "HSE06": 0.393}, "valence_and_conduction_edges_against_the_vacuum_above_eV": {"r²SCAN+rVV10": [-5.167, -5.102], "rev-vdW-DF2": [-5.407, -5.514], "optB86b-vdW": [-5.32, -5.423], "LDA": [-5.328, -5.394], "HSE06": [-5.344, -4.951]}, "their_places": {"r²SCAN+rVV10": ["0.32 of the way from Γ to M, with 100%, 0% and 0% on the layers from the bottom", "Γ, with 3%, 47% and 50% on the layers from the bottom"], "HSE06": ["0.32 of the way from Γ to M, with 100%, 0% and 0% on the layers from the bottom", "Γ, with 2%, 48% and 50% on the layers from the bottom"]}, "r²SCAN+rVV10_structure": {"cell_A": [[3.2704, -1.8882, 0.0], [3.2704, 1.8882, 0.0], [0.0, 0.0, 40.0]], "fractional_positions": {"Se": "0.0000 0.0000 0.1818; 0.3333 0.3333 0.2527; 0.0000 0.0000 0.3391; 0.3333 0.3333 0.4213; 0.6667 0.6667 0.4922; 0.3333 0.3333 0.5786; 0.6667 0.6667 0.6610; 0.0000 0.0000 0.7473; 0.6667 0.6667 0.8182", "Ga": "0.6667 0.6667 0.2127; 0.3333 0.3333 0.3108; 0.0000 0.0000 0.4522; 0.6667 0.6667 0.5503; 0.0000 0.0000 0.6893; 0.3333 0.3333 0.7874"}}, "notes_on_the_results": {"doubts": ["In r²SCAN+rVV10, rev-vdW-DF2, rev-vdW-DF2 with spin–orbit coupling, optB86b-vdW and LDA the gap of the stack is under 0.15 eV, or closed (bands that overlap can show as a negative gap, or as a small positive one). So small a gap is rough, since the k-mesh and the smearing can move it by a few hundredths of an eV or more."]}, "run_times": ["r²SCAN+rVV10 relaxation in VASP, 2 runs (5 atoms): 292 to 775 s each on 8 vCPUs (AMD EPYC).", "r²SCAN+rVV10 relaxation in VASP (15 atoms): 1,510 s on 32 vCPUs (AMD EPYC).", "r²SCAN+rVV10 relaxation in VASP (5 atoms): 367 s on 16 vCPUs (AMD EPYC).", "r²SCAN+rVV10 single point and bands in VASP, 2 runs (15 atoms): 705 to 1,257 s each on 32 vCPUs (AMD EPYC).", "r²SCAN+rVV10 single points in VASP (5 atoms): 190 s on 32 vCPUs (AMD EPYC).", "rev-vdW-DF2 relaxation in VASP, 2 runs (5 atoms): 165 to 254 s each on 8 vCPUs (AMD EPYC).", "rev-vdW-DF2 relaxation in VASP (15 atoms): 806 s on 16 vCPUs (AMD EPYC).", "rev-vdW-DF2 single point and bands in VASP, 2 runs (15 atoms): 267 to 675 s each on 32 vCPUs (AMD EPYC).", "rev-vdW-DF2 single point and bands with spin–orbit coupling in VASP, 2 runs (15 atoms): 2,474 to 3,284 s each on 32 vCPUs (AMD EPYC, Intel Xeon).", "rev-vdW-DF2 single points in VASP (5 atoms): 83 s on 16 vCPUs (AMD EPYC).", "optB86b-vdW relaxation in VASP, 2 runs (5 atoms): 199 to 291 s each on 8 vCPUs (AMD EPYC).", "optB86b-vdW relaxation in VASP (15 atoms): 860 s on 16 vCPUs (AMD EPYC).", "optB86b-vdW single point and bands in VASP, 2 runs (15 atoms): 258 to 473 s each on 32 vCPUs (AMD EPYC, Intel Xeon).", "optB86b-vdW single points in VASP (5 atoms): 109 s on 16 vCPUs (AMD EPYC).", "LDA relaxation in VASP, 2 runs (5 atoms): 109 to 122 s each on 8 vCPUs (AMD EPYC).", "LDA relaxation in VASP (15 atoms): 633 s on 16 vCPUs (AMD EPYC).", "LDA single point and bands in VASP, 2 runs (15 atoms): 208 to 1,175 s each on 32 vCPUs (AMD EPYC, Intel Xeon).", "LDA single points in VASP (5 atoms): 118 s on 16 vCPUs (AMD EPYC).", "r²SCAN+rVV10 single points with spin in VASP (15 atoms): 1,727 s on 32 vCPUs (AMD EPYC).", "r²SCAN+rVV10 single points of the layers, together and alone, in VASP (15 atoms): 1,371 s on 32 vCPUs (AMD EPYC).", "HSE06-D3(BJ) single point in VASP (15 atoms): 1,416 s on 32 vCPUs (AMD EPYC)."]}